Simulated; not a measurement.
{"formula": "RuIrGa2", "space_group": "P4/mmm", "property": "relaxed structure and formation energy", "method": {"name": "r²SCAN", "program": "our DFT code", "known_error": "On alloys and other crystals with few anions or none in our tests, it missed measured formation enthalpies by 0.05 eV per atom and volumes by 1.5% on average. Its competing phases and elements may have used any of our builds. Put on one zero, their energies agreed within 0.13 meV per atom in nine of ten, but about one magnetic run in fifty ended in another state."}, "notes": ["A learned potential took the relaxation's first steps, and DFT finished it. No distortion of lower symmetry was looked for, except any that an order of spins or orbitals brings, so the crystal may be unstable against one.", "The values with spin–orbit coupling rest on a further run, with no atom moved. All the others leave it out. In our tests on six compounds, our DFT code and VASP differed by 0.01 eV per atom on average in the coupling's effect on the formation energy.", "The hull is built from a list of measured and predicted phases of these elements, in the same method. Most of those were relaxed by a learned potential and then loosely by DFT, which in a few left the potential's cell as it was.", "In our tests the cohesive energies of 22 transition metals missed by 0.4 eV per atom on average, and a compound carries its elements' errors in proportion.", "The states at the Fermi level are averaged over about 0.1 eV.", "The formation energy is relative to hcp Ru, fcc Ir and α-Ga."], "values": {"formation_energy_eV_per_atom": -0.443, "energy_above_hull_meV_per_atom": 17, "cohesive_energy_eV_per_atom": 5.22, "band_gap_eV": 0.0, "states_at_fermi_level_per_eV_per_atom": 0.26, "unenhanced_sommerfeld_coefficient_mJ_per_K2_per_mol_of_atoms": 0.61, "density_g_per_cm3": 13.21, "volume_Å3_per_atom": 13.6, "magnetic_order": "none", "formation_energy_with_spin_orbit_eV_per_atom": -0.428, "band_gap_with_spin_orbit_eV": 0.0, "states_at_fermi_level_with_spin_orbit_per_eV_per_atom": 0.29, "dimensions_of_bonding": 3, "is_polar": false, "nearest_neighbours_Å": {"Ir–Ga": 2.6, "Ru–Ga": 2.6}, "neighbours": {"Ru": "8 Ga at 2.60 Å, 4 Ir at 3.00 Å and 2 Ru at 3.01 Å", "Ir": "8 Ga at 2.60 Å, 4 Ru at 3.00 Å and 2 Ir at 3.01 Å", "Ga": "4 Ru at 2.60 Å, 4 Ir at 2.60 Å and 6 Ga (4 at 3.00 and 2 at 3.01 Å)"}, "lowest_mixture_of_other_formulas": [{"formula": "RuIr2Ga3", "space_group": "Cmmm", "share_of_atoms": 0.75, "formation_energy_eV_per_atom": -0.464, "structure_is_from": "Alexandria"}, {"formula": "RuGa2", "space_group": "Fddd", "share_of_atoms": 0.188, "formation_energy_eV_per_atom": -0.439, "structure_is_from": "the Materials Project"}, {"formula": "Ru", "share_of_atoms": 0.062}], "energy_above_that_mixture_meV_per_atom": -13}, "structure": {"cell": {"a": 4.249, "c": 3.014}, "sites": [["Ru", "1a", 0, 0, 0], ["Ir", "1c", 0.5, 0.5, 0], ["Ga", "2e", 0, 0.5, 0.5]], "relaxed_in": "r²SCAN", "before_relaxation": {"source": "a calculated one from the Open Quantum Materials Database", "space_group": "P4/mmm", "cell": {"a": 4.29, "c": 3.045}, "sites": [["Ru", "1a", 0, 0, 0], ["Ir", "1c", 0.5, 0.5, 0], ["Ga", "2e", 0, 0.5, 0.5]]}}, "notes_on_the_results": {"notes": ["The crystal lies 17 meV per atom above another structure of this formula, one from the Materials Project in space group Fm-3m. That structure has a formation energy of −0.460 eV per atom and 13.6 Å³ per atom, and is listed with 4 atoms in its primitive cell. On its own mesh of k-points, that structure's gap is zero in r²SCAN.", "No lower state came from starting with parallel spins."]}, "run_times": {"relaxation_and_ground_state": ["The learned potential PET-MAD, first guess at the structure, which DFT may not use (4 atoms): 11 s on 4 vCPUs (AMD EPYC).", "Our DFT code, r²SCAN single point, 4 runs (4 atoms): from 7 s (588 k-points, light settings) to 13 s (588 k-points, spin-polarised, light settings) on 4 vCPUs (Intel Xeon), summing to 40 s.", "Our DFT code, r²SCAN relaxation (4 atoms, 648 k-points, 5 steps): 12 s on 4 vCPUs (Intel Xeon).", "Our DFT code, r²SCAN relaxation (4 atoms, 3,630 k-points, 5 steps): 8 s on 16 vCPUs (AMD EPYC).", "Our DFT code, r²SCAN single point with band energies (4 atoms, 784 k-points, bands at 354 k-points): 11 s on 4 vCPUs (Intel Xeon).", "Our DFT code, r²SCAN single point with density of states (4 atoms, 2,662 k-points): 20 s on 4 vCPUs (Intel Xeon).", "Our DFT code, r²SCAN+SOC single point with density of states (4 atoms, 2,662 k-points): 9 s on 16 vCPUs (AMD EPYC).", "Together these used 11 vCPU-minutes."]}}